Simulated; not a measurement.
{"kind": "the pinning of a ferroelectric domain wall by a point defect", "material": "GaN", "phase": "wurtzite (P6₃mc), whose non-polar parent has flat hexagonal layers. That phase is assumed, and needn't be the stable one, nor switch in practice", "condition": "on its own relaxed lattice", "wall": "180° wall on (21-30), an IDB* with a kink every 2½ cells, whose step moves those kinks", "defect": "Cr in place of Ga, neutral", "site": "at (0.333, 0.667, 0) of the non-polar parent's cell", "method": "Plane-wave PAW DFT at 0 K, with no applied field and no zero-point energy, in our DFT code, whose builds are named with the runs below. The main method is r²SCAN+rVV10, on whose forces the structures were relaxed. The periodic cell has 216 sites and two walls, and is 28 Å long. Its vectors are held at the clean cell's, midway through a step. The defect repeats every 8.4 Å along the wall, one to 87 Å², and every energy is for that area. One wall was put at 8 places, 1.0 Å apart. At each, the defect began on its own site, wherever the switching had carried that, and its diffusion wasn't searched. Deep in a domain the defect lies 8.7 Å or more from either wall. Each time DFT relaxed it, the learned potential PET-MAD then relaxed 11 shaken copies, and DFT tried the lowest other forms that it found, and those from the wall's other places, if any. A wall's stated distance leaves out any slide or lean of under a fifth of a step. At its lowest place, the host's moves and any empty site count from a clean cell whose wall lies only about there, which can shift them by 0.1 Å or more. A climbing elastic band joins each place to the next. It began on the clean wall's path, and on another too where PET-MAD found a lower one from other orders of the moving rows. The values in r²SCAN, PBEsol, LDA and HSE06 are single points on the main method's structures, stretched to each one's own lattice, which tend to agree better than separate relaxations would. Our DFT code's energies are on a shifted 2×2×1 k-mesh, at a cutoff of 540 eV (510 in HSE06). Its search for lower electronic states was on for each of those points, and the defect's were spin-polarised.", "numerical_checks": "For 55 cases in AlN, GaN and ZnO, a cell of 1.5 or 2 times the area, with longer columns, changed 54 bindings by 0.012 eV on average (7% of their mean size, and 0.15 eV at most, though some under 0.04 eV rose by half or more), and one by 0.22 eV, or 46% (GaN's N vacancy with a charge of +3, which took another form in the wider cell). But the barrier through the defect, less the clean wall's, fell in 46 of the 47 that have one, on average by about 100% of its mean size, and in nine enough to change its sign. For three defects in PbTiO₃, at 2.25 times the area, those two changes were 27% and 87%. For six at HfO₂'s Pbca wall, at twice the area, they were 7% and 104%, and for a charged vacancy the second changed sign. At another of HfO₂'s (010) walls three bindings fell by 8 to 38%, most for a charged vacancy that had held the wall partway through a step. So barriers, and such bindings, hold only for the cell that is named. Other walls of fluorites, and the niobates, hadn't been compared so. In 16 cases VASP's bindings on the same structures differed by 4% on average. Three times as many shaken copies changed none of 15 defects in AlN, HfO₂ and PbTiO₃ by over 1 meV, but shakes can miss a lower form altogether. Only fluorites can have had such starts, and the method says if they did. ", "series": ["The 180° wall on (21-30), an IDB* with a kink every 2½ cells, whose step moves those kinks, in GaN, on its own relaxed lattice, with a defect at (0.333, 0.667, 0) of the non-polar parent's cell, in a supercell of 216 sites, changing the defect"], "lab_check": "No measured barrier or binding energy was found, nor any directly measured wall energy, so those are unchecked. The main method met five of six marks on walls' structure and gap, which were set beforehand. At GaN's (10-10) wall one domain's Ga layers lie 7.5 pm along c from the other's N layers, against a measured 8 ± 1 (7% less), and the wall expands by 4.7 pm, against 0 ± 4, which is the miss (1.7% of the planes' spacing; Labat et al., doi:10.1021/acsnano.5b03857). That plane is lower than (11-20), as is seen. The gap there is unchanged within 0.4%, where luminescence suggests a fall of 0.55% (arXiv:1607.04036). That met its mark only barely, so small changes of a gap shouldn't be trusted. In GaN with 31% Sc, the steps between facing columns are 2% larger for the metals, and 15% smaller for N, than those imaged in a film that its authors modelled at that share (arXiv:2312.08645).", "doubts": ["Some of these results are doubtful; see the notes after them."], "frame": "The wall lies in the xy plane, with the domain A above it and B below, and a step moves it upwards, so that B grows. From the non-polar parent, A's cations are shifted against its anions towards +x, and B's towards −x, and at a 90° wall both towards +z as well. A row is a line of atoms along x.", "meanings": "The binding energy is how far the lowest of the wall's places lies below the defect deep in the domain that it prefers. It's about zero or negative for a defect that repels the wall. The highest climb is the largest rise from any place to a later one as the wall passes, where steps beyond those calculated are taken to have the clean barrier.", "binding_energy_eV": {"r²SCAN+rVV10": 0.285, "r²SCAN": 0.281, "PBEsol": 0.289, "LDA": 0.304, "HSE06": 0.29}, "energy_deep_in_B_less_that_deep_in_A_eV": {"r²SCAN+rVV10": -0.002, "r²SCAN": -0.002, "PBEsol": -0.004, "LDA": -0.003, "HSE06": -0.003}, "clean_wall's_barrier_eV": {"r²SCAN+rVV10": 1.138, "r²SCAN": 1.135, "PBEsol": 1.095, "LDA": 1.146, "HSE06": 1.137}, "barrier_of_the_step_through_the_defect_upwards_and_downwards_eV": {"r²SCAN+rVV10": [0.967, 0.953], "r²SCAN": [0.967, 0.953], "PBEsol": [0.959, 0.939], "LDA": [1.007, 0.986], "HSE06": [0.992, 0.976]}, "highest_climb_to_pass_the_defect_upwards_and_downwards_eV": {"r²SCAN+rVV10": [1.423, 1.424], "r²SCAN": [1.415, 1.417], "PBEsol": [1.384, 1.388], "LDA": [1.449, 1.453], "HSE06": [1.427, 1.43]}, "agreement": "The methods agree on the sign of the defect's binding energy to the wall, and span 8% of the largest value. The methods agree on the sign of the barrier of the step through the defect, as the mean of its two directions, less the clean wall's, and span 19% of the largest value. The methods agree on the sign of the highest climb to pass the defect, in the harder direction, less the clean wall's barrier, and span 8% of the largest value.", "as_the_wall_passes": {"states": ["defect deep in A", "wall 3.5 Å below the defect", "top of band 1", "wall 2.4 Å below the defect", "top of band 2", "wall 1.4 Å below the defect", "top of band 3", "wall 0.3 Å below the defect", "top of band 4", "wall 0.7 Å above the defect", "top of band 5", "wall 1.7 Å above the defect", "top of band 6", "wall 2.8 Å above the defect", "top of band 7", "wall 3.8 Å above the defect", "defect deep in B"], "energies_eV": {"r²SCAN+rVV10": [0.0, -0.006, 1.115, -0.036, 0.956, -0.259, 0.859, -0.287, 0.68, -0.272, 1.076, -0.049, 1.112, -0.007, 1.125, -0.002, -0.002], "r²SCAN": [0.0, -0.006, 1.111, -0.035, 0.955, -0.256, 0.86, -0.282, 0.685, -0.268, 1.075, -0.048, 1.11, -0.007, 1.122, -0.002, -0.002], "PBEsol": [0.0, -0.01, 1.075, -0.047, 0.885, -0.251, 0.825, -0.293, 0.666, -0.274, 1.018, -0.062, 1.057, -0.021, 1.072, -0.004, -0.004], "LDA": [0.0, -0.01, 1.128, -0.044, 0.926, -0.262, 0.864, -0.307, 0.7, -0.286, 1.069, -0.057, 1.109, -0.02, 1.123, -0.009, -0.003], "HSE06": [0.0, -0.005, 1.112, -0.034, 0.956, -0.263, 0.857, -0.294, 0.698, -0.278, 1.077, -0.045, 1.115, -0.012, 1.122, -0.003, -0.003]}}, "in_r²SCAN+rVV10": {"clean_wall_energy_mJ_per_m2": 390, "single_domain": {"lattice_Å": {"a": 3.177, "c": 5.174}, "change_of_polarisation_as_the_wall_passes_by_Berry_phases_µC_per_cm2": 268.4}, "deep_in_A": {"Cr in place of Ga": {"distances_to_the_nearest_counter_ions_Å": [1.95, 1.96, 1.97, 1.99, 3.15], "Bader_charge": 1.6, "moment_µB": 2.62}, "furthest_move_of_a_host_atom": "N, by 0.10 Å"}, "deep_in_B": {"Cr in place of Ga": {"distances_to_the_nearest_counter_ions_Å": [1.95, 1.97, 1.97, 1.98, 3.15], "Bader_charge": 1.6, "moment_µB": 2.63}, "furthest_move_of_a_host_atom": "N, by 0.09 Å"}, "at_the_lowest_of_the_wall's_places": {"Cr in place of Ga": {"distances_to_the_nearest_counter_ions_Å": [1.94, 1.97, 1.97, 1.98, 3.11], "Bader_charge": 1.59, "moment_µB": 2.64}, "furthest_move_of_a_host_atom": "N, by 0.11 Å"}}, "from_the_last_filled_level_to_the_first_empty_one_on_the_k-mesh_deep_in_A_deep_in_B_and_at_the_lowest_place_eV": {"r²SCAN+rVV10": [0.98, 0.98, 1.2], "HSE06": [2.49, 2.5, 2.73], "with_the_walls_and_no_defect": {"r²SCAN+rVV10": 3.39, "HSE06": 4.23}}, "structure_in_r²SCAN+rVV10": {"about": "The atoms within 3.9 Å of the defect at the lowest of the wall's places, in Å from it.", "atoms": ["Cr 0.000 0.000 0.000", "N -0.544 1.805 0.455", "N -0.565 -1.162 1.481", "N 0.033 -0.627 -1.867", "N 1.975 0.007 0.040", "Ga 1.983 -0.607 -1.806", "N -3.111 0.013 0.059", "Ga -2.520 1.792 0.433", "Ga -2.501 -1.189 1.443", "Ga 0.057 -2.958 1.135", "Ga 2.613 1.778 0.415", "Ga 2.643 -1.182 1.420", "Ga 0.080 2.429 2.145", "Ga 0.081 -0.564 3.192", "Ga -0.630 -2.403 -2.105", "Ga -0.603 3.042 -1.061", "Ga -0.628 0.611 -3.160", "N -0.004 -3.583 -0.716", "N 0.011 2.404 -2.782", "Ga -3.193 -0.603 -1.788", "N 2.037 -2.975 1.116", "N -0.565 1.232 3.534", "N 2.029 -0.575 3.168", "N 2.023 2.426 2.133"]}, "notes_on_the_results": {"doubts": ["In LDA the filled and empty levels of one structure lie only 0.12 eV apart, so its charges may not be where they are named."]}, "run_times": ["r²SCAN+rVV10 relaxation of the unit cell in our DFT code, with starts or steps proposed by the learned potential PET-MAD, and its Berry phases (4 atoms): 25 s on 8 vCPUs (AMD EPYC).", "r²SCAN+rVV10 relaxations and elastic bands of a clean wall in our DFT code, with starts or steps proposed by the learned potential PET-MAD (108 atoms): 1,706 s on 8 vCPUs (AMD EPYC).", "r²SCAN+rVV10 single points in our DFT code, with a search for lower electronic states (108 atoms): 219 s on 8 vCPUs (AMD EPYC).", "r²SCAN+rVV10 relaxations and elastic bands of the clean wall in the defect's cell, in our DFT code, with starts or steps proposed by the learned potential PET-MAD (216 atoms): 5,973 s on 32 vCPUs (Intel Xeon).", "r²SCAN+rVV10 relaxations of the defect with the wall at one place, in our DFT code, with starts or steps proposed by the learned potential PET-MAD, 10 runs (216 atoms): 166 to 1,089 s each on 32 vCPUs (AMD EPYC, Intel Xeon).", "r²SCAN+rVV10 relaxations in our DFT code, where the defect's forms at the wall's places differed, from each other's: 17 s on 32 vCPUs (Intel Xeon).", "r²SCAN+rVV10 elastic bands of one step of the wall, in our DFT code, with starts or steps proposed by the learned potential PET-MAD, 7 runs (216 atoms): 3,820 to 9,122 s each on 32 vCPUs (AMD EPYC, Intel Xeon).", "r²SCAN+rVV10 single points in our DFT code, with a search for lower electronic states, 2 runs (216 atoms): 579 to 8,756 s each on 32 vCPUs (AMD EPYC, AMD EPYC 9755).", "r²SCAN relaxation of the unit cell in our DFT code, with starts or steps proposed by the learned potential PET-MAD, and its Berry phases (4 atoms): 25 s on 8 vCPUs (AMD EPYC).", "r²SCAN single points in our DFT code, with a search for lower electronic states, 2 runs (216 atoms): 491 to 16,778 s each on 32 vCPUs (AMD EPYC 9755, Intel Xeon).", "PBEsol relaxation of the unit cell in our DFT code, with starts or steps proposed by the learned potential PET-MAD, and its Berry phases (4 atoms): 22 s on 8 vCPUs (AMD EPYC).", "PBEsol single points in our DFT code, with a search for lower electronic states, 2 runs (216 atoms): 424 to 6,228 s each on 32 vCPUs (AMD EPYC, AMD EPYC 9755).", "LDA relaxation of the unit cell in our DFT code, with starts or steps proposed by the learned potential PET-MAD, and its Berry phases (4 atoms): 28 s on 8 vCPUs (AMD EPYC).", "LDA single points in our DFT code, with a search for lower electronic states, 2 runs (216 atoms): 429 to 4,353 s each on 32 vCPUs (AMD EPYC, AMD EPYC 9755).", "HSE06 relaxation of the unit cell in our DFT code, with starts or steps proposed by the learned potential PET-MAD (4 atoms): 28 s on 8 vCPUs (AMD EPYC).", "HSE06 single points in our DFT code, with a search for lower electronic states (216 atoms): 12,024 s on 60 vCPUs (Intel Xeon).", "HSE06 single points in our DFT code, with a search for lower electronic states (216 atoms): 2,086 s on one H100."]}